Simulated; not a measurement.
{"formula": "Rb2KCdF5", "space_group": "Immm", "property": "relaxed structure and formation energy", "method": {"name": "r²SCAN", "program": "dft", "known_error": "On oxides and halides in our tests, it missed measured formation enthalpies by 0.07 eV per atom and volumes by 1% on average. Its competing phases and elements may have used any of our builds. Put on one zero, their energies agreed within 0.13 meV per atom in nine of ten, but about one magnetic run in fifty ended in another state."}, "notes": ["A learned potential took the relaxation's first steps, and DFT finished it. No distortion of lower symmetry was looked for, except any that an order of spins or orbitals brings, so the crystal may be unstable against one.", "The hull is built from a list of measured and predicted phases of these elements, in the same method. Most of those were relaxed by a learned potential and then loosely by DFT, which in a few left the potential's cell as it was.", "A label such as F1 counts that element's sites, in the structure's order.", "The formation energy is relative to bcc Rb, bcc K, hcp Cd and F₂ molecules.", "Our list of phases has no other structure of this formula, so none was compared.", "The gap of a halide in r²SCAN is typically 25 to 35% too narrow, by our tests."], "structure": {"cell": {"a": 4.321, "b": 6.271, "c": 13.225}, "sites": [["Rb", "4i", 0, 0, 0.2885], ["K", "2b", 0, 0.5, 0.5], ["Cd", "2d", 0.5, 0, 0.5], ["F", "2c", 0.5, 0.5, 0], ["F", "8l", 0, 0.253, 0.1217]], "relaxed_in": "r²SCAN", "before_relaxation": {"source": "a calculated one from the Alexandria database", "space_group": "Immm", "cell": {"a": 4.396, "b": 6.444, "c": 13.381}, "sites": [["Rb", "4i", 0, 0, 0.2872], ["K", "2b", 0, 0.5, 0.5], ["Cd", "2d", 0.5, 0, 0.5], ["F", "2c", 0.5, 0.5, 0], ["F", "8l", 0, 0.2552, 0.1225]]}}, "values": {"formation_energy_eV_per_atom": -2.746, "energy_above_hull_meV_per_atom": 55, "cohesive_energy_eV_per_atom": 3.61, "band_gap_eV": 4.77, "gap_is_direct": false, "least_direct_gap_eV": 5.01, "density_g_per_cm3": 3.87, "volume_Å3_per_atom": 19.91, "magnetic_order": "none", "dimensions_of_bonding": 3, "is_polar": false, "nearest_neighbours_Å": {"Cd–F": 2.16, "Rb–F": 2.72, "K–F": 3.13}, "neighbours": {"Rb": "7 F (2 at 2.72, 1 at 2.80 and 4 at 2.91 Å)", "K": "10 F (8 at 3.13 and 2 at 3.14 Å)", "Cd": "6 F (2 at 2.16 and 4 at 2.23 Å) [CdF₆ octahedron]", "F1": "2 Cd at 2.16 Å (180° apart), 2 Rb at 2.80 Å and 2 K at 3.14 Å", "F2": "1 Cd at 2.23 Å, 3 Rb (1 at 2.72 and 2 at 2.91 Å) and 2 K at 3.13 Å"}, "shortest_distances_of_other_pairs_Å": {"Rb–Cd": 3.53, "K–Cd": 3.81, "Rb–Rb": 3.94}, "lowest_mixture_of_other_formulas": [{"formula": "Rb3KCdF6", "space_group": "R-3c", "share_of_atoms": 0.611, "formation_energy_eV_per_atom": -2.819, "structure_is_by_analogy": true}, {"formula": "RbCdF3", "space_group": "Pm-3m", "share_of_atoms": 0.278, "formation_energy_eV_per_atom": -2.712, "structure_is_from": "the Materials Project"}, {"formula": "KF", "space_group": "Fm-3m", "share_of_atoms": 0.111, "formation_energy_eV_per_atom": -2.929, "structure_is_from": "the Materials Project"}], "energy_above_that_mixture_meV_per_atom": 55}, "notes_on_the_results": {"notes": ["Through its 6 F, Cd shares corners with 2 Cd (Cd–F–Cd 180°). That count leaves out Rb and K.", "No moments survive from a start with parallel spins.", "The band gap is indirect, from the zone-boundary point k = (0.5, 0.5, 0) to Γ. The least direct gap lies at Γ. Here k is in the reciprocal axes of the conventional cell."]}, "run_times": {"relaxation_and_ground_state": ["The learned potential PET-MAD, first guess at the structure, which DFT may not use (9 atoms): 14 s on 4 vCPUs (Intel Xeon).", "r²SCAN single point, 2 runs (9 atoms): 14 s (192 k-points) and 15 s (48 k-points, spin-polarised) on 4 vCPUs (Intel Xeon).", "r²SCAN relaxation (9 atoms, 48 k-points, 5 steps): 17 s on 4 vCPUs (Intel Xeon).", "r²SCAN single point with band energies, 2 runs (9 atoms, 48 k-points): 9 s (bands at 17 k-points) and 21 s (bands at 78 k-points) on 4 vCPUs (Intel Xeon).", "Together these used 6.0 vCPU-minutes."]}}